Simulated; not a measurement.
{"formula": "AgCu2RuF8", "space_group": "P-1", "property": "phonon spectrum", "method": {"name": "harmonic phonons by finite displacements in r²SCAN", "program": "The DFT code for the forces and phonopy 4.13 for the interpolation, with our own scripts for the force constants and sums", "known_error": "In our tests of r²SCAN on magnetic insulators, mostly with a U, the highest optical frequency at Γ, without any longitudinal shift, was typically 1% from the measured one and at worst 35% (17 crystals), and the entropy, which lacks the spins' part, up to 22% too low (4)."}, "notes": ["The force constants are from frozen waves at 8 distinct wavevectors, on a superlattice that is at least 9 Å across. The softest waves were calculated again with more k-points.", "The sums over the modes are given whether or not the crystal survives to each temperature, and leave out anharmonicity, thermal expansion and the spins' part.", "An instability between the calculated wavevectors could be missed, as could a weak one to a uniform strain.", "The Debye temperature is that of a Debye spectrum with the same mean frequency, and can lie far from the usual one, which rests on the sound waves.", "Wavevectors q are in the reciprocal axes of the conventional cell.", "The remaining notes are on the crystal's structure and ground state.", "r²SCAN can choose the wrong magnetic order, or give one to a crystal that really has none."], "caution": "Some of these results are doubtful; see the notes after them.", "structure": {"cell": {"a": 4.781, "b": 4.806, "c": 6.945, "alpha": 82.88, "beta": 82.42, "gamma": 85.81}, "sites": [["Ag", "1a", 0, 0, 0], ["Cu", "2i", 0.4729, 0.4806, 0.238], ["Ru", "1b", 0, 0, 0.5], ["F", "2i", 0.2168, 0.8058, 0.7054], ["F", "2i", 0.2537, 0.838, 0.2822], ["F", "2i", 0.2511, 0.3127, 0.4687], ["F", "2i", 0.3044, 0.3493, 0.9833]], "relaxed_in": "r²SCAN", "starting_structure": "a calculated one from the Alexandria database"}, "values": {"has_imaginary_modes": null, "highest_frequency_cm-1": 527, "optical_frequencies_at_gamma_cm-1": [48, 55, 68, 100, 102, 118, 135, 137, 153, 154, 159, 187, 200, 221, 222, 225, 233, 240, 258, 277, 284, 321, 340, 346, 353, 438, 440, 453, 464, 487, 504, 510, 518], "frequencies_at_zone_boundary_cm-1": {"q = (1/2, 1/2, 1/2)": [11, 37, 42, 59, 77, 104, 113, 124, 129, 131, 135, 142, 154, 161, 164, 182, 189, 194, 224, 231, 278, 282, 287, 294, 314, 318, 338, 384, 419, 450, 452, 467, 488, 508, 511, 520], "q = (1/2, 1/2, 0)": [23, 30, 44, 63, 78, 92, 92, 105, 123, 123, 138, 148, 158, 162, 181, 184, 195, 198, 226, 241, 257, 268, 288, 293, 320, 326, 341, 384, 426, 445, 453, 471, 485, 510, 515, 515], "q = (0, 0, 1/2)": [27, 33, 39, 46, 75, 84, 100, 101, 115, 118, 132, 148, 158, 180, 186, 195, 217, 226, 230, 233, 233, 279, 283, 295, 313, 322, 334, 370, 423, 443, 453, 469, 493, 506, 515, 520], "q = (0, 1/2, 0)": [34, 50, 53, 67, 82, 86, 102, 108, 123, 126, 130, 153, 158, 172, 177, 181, 195, 203, 213, 237, 246, 251, 287, 293, 304, 313, 366, 392, 401, 442, 460, 483, 488, 506, 509, 527], "q = (1/2, 0, 0)": [36, 49, 52, 59, 93, 94, 98, 108, 116, 133, 145, 146, 157, 169, 171, 181, 185, 206, 225, 229, 240, 263, 284, 292, 312, 319, 364, 386, 416, 428, 461, 480, 488, 506, 508, 525], "q = (1/2, 0, 1/2)": [42, 57, 72, 72, 83, 89, 104, 105, 115, 119, 129, 136, 174, 174, 184, 185, 190, 194, 222, 224, 254, 263, 273, 296, 307, 341, 342, 380, 421, 434, 456, 480, 486, 508, 514, 522], "q = (0, 1/2, 1/2)": [46, 54, 71, 74, 77, 85, 92, 107, 117, 122, 129, 133, 172, 177, 184, 189, 198, 199, 220, 230, 248, 253, 278, 290, 310, 339, 340, 382, 419, 433, 462, 479, 484, 512, 516, 523]}, "dispersion_cm-1": {"(ζ, 0, 0)": {"ζ = 0": [0, 0, 0, 48, 55, 68, 100, 103, 118, 135, 137, 153, 154, 159, 187, 200, 221, 222, 225, 233, 240, 258, 277, 284, 321, 340, 346, 353, 438, 440, 453, 464, 487, 504, 510, 518], "ζ = 1/4*": [27, 37, 47, 56, 70, 83, 99, 104, 106, 135, 138, 148, 162, 168, 184, 192, 197, 211, 223, 228, 248, 260, 274, 290, 317, 332, 356, 366, 430, 436, 458, 467, 491, 505, 510, 521], "ζ = 1/2": [36, 49, 52, 59, 93, 94, 98, 108, 116, 133, 145, 146, 157, 169, 171, 181, 185, 206, 225, 229, 240, 263, 284, 292, 312, 319, 364, 386, 416, 428, 461, 480, 488, 506, 508, 525]}, "(0, ζ, 0)": {"ζ = 0": [0, 0, 0, 48, 55, 68, 100, 103, 118, 135, 137, 153, 154, 159, 187, 200, 221, 222, 225, 233, 240, 258, 277, 284, 321, 340, 346, 353, 438, 440, 453, 464, 487, 504, 510, 518], "ζ = 1/4*": [24, 41, 52, 56, 74, 82, 89, 104, 108, 126, 146, 148, 156, 173, 184, 197, 201, 207, 221, 230, 245, 259, 278, 288, 315, 329, 356, 367, 422, 443, 457, 469, 495, 502, 510, 523], "ζ = 1/2": [34, 50, 53, 67, 82, 86, 102, 108, 123, 126, 130, 153, 158, 172, 177, 181, 195, 203, 213, 237, 246, 251, 287, 293, 304, 313, 366, 392, 401, 442, 460, 483, 488, 506, 509, 527]}, "(0, 0, ζ)": {"ζ = 0": [0, 0, 0, 48, 55, 68, 100, 103, 118, 135, 137, 153, 154, 159, 187, 200, 221, 222, 225, 233, 240, 258, 277, 284, 321, 340, 346, 353, 438, 440, 453, 464, 487, 504, 510, 518], "ζ = 1/4*": [18, 22, 44, 48, 53, 75, 98, 105, 115, 128, 136, 149, 154, 170, 187, 198, 219, 223, 228, 232, 236, 267, 280, 289, 318, 329, 341, 363, 430, 440, 455, 467, 491, 505, 511, 519], "ζ = 1/2": [27, 33, 39, 46, 75, 84, 100, 101, 115, 118, 132, 148, 158, 180, 186, 195, 217, 226, 230, 233, 233, 279, 283, 295, 313, 322, 334, 370, 423, 443, 453, 469, 493, 506, 515, 520]}}, "density_of_states": {"bin_width_cm-1": 40, "percent_of_modes": [4, 10, 11, 11, 12, 8, 7, 7, 5, 3, 4, 7, 9, 2]}, "mean_frequency_cm-1": 247, "mean_frequency_by_element_cm-1": {"Ag": 93, "Cu": 179, "Ru": 249, "F": 284}, "debye_temperature_of_the_mean_frequency_K": 475, "widest_gap_cm-1": 9, "branch_groups": [{"branches": 28, "range_cm-1": [0, 392], "kinetic_energy_percent": {"F": 62, "Cu": 20, "Ag": 11}}, {"branches": 8, "range_cm-1": [401, 527], "kinetic_energy_percent": {"F": 83, "Ru": 10}}], "zero_point_energy_meV_per_atom": 46.0, "vibrational_free_energy_meV_per_atom": {"50 K": 45, "100 K": 42, "200 K": 26, "298 K": 1, "600 K": -115, "1000 K": -327}, "vibrational_entropy_J_per_K_mol_atoms": {"50 K": 3.7, "100 K": 9.6, "200 K": 20.3, "298 K": 28.3, "600 K": 44.4, "1000 K": 56.8}, "isochoric_heat_capacity_J_per_K_mol_atoms": {"50 K": 5.7, "100 K": 11.8, "200 K": 18.7, "298 K": 21.6, "600 K": 24.0, "1000 K": 24.6}, "isochoric_specific_heat_at_298_K_J_per_g_K": 0.53, "mean_on_site_force_constant_N_per_m": {"Ag": 82, "Cu": 175, "Ru": 539, "F": 113}, "rms_displacement_along_one_axis_at_298_K_Å": null, "rms_displacement_along_one_axis_at_0_K_Å": null, "rms_displacement_by_axis_at_298_K_Å": null}, "ground_state": {"method": "r²SCAN", "program": "dft", "energy_above_hull_meV_per_atom": 51, "magnetic_order": "ferromagnetic", "kind_of_order_is_decided_in_this_method": false}, "notes_on_the_results": {"notes": ["With so small a gap the electrons are smeared by 0.15 eV, as a metal's are, which can put some of them across it.", "The band gap in r²SCAN is too small for Born charges, so the LO–TO splitting is left out near Γ, and the top of each band of modes may be too low. So may the highest frequency, and any gap between the bands may be too wide or not be real.", "No mode is imaginary at the wavevectors that were calculated. Between them the interpolation dips to 16i cm⁻¹ in a few modes, which is probably its own error. Calculated directly at q = (1/4, 1/4, 3/8), where it gave 16i, the lowest mode is 15 cm⁻¹.", "The zone's boundary is listed only where a wave doubles the cell. The softest mode there has 79% of its kinetic energy on Ag and 13% on F. Ag moves furthest.", "The displacements are unsettled and may be far off, and the sums at 50 to 200 K are less sure than the rest, since they rest on the longest waves, which the interpolation makes too soft.", "A mode at Γ or on the zone's boundary is too soft, beside the calculation's noise, to be sure of its frequency or that it's real.", "The forces are those of its calculated ferromagnetic order at 0 K.", "The dispersion's lines are in the reciprocal axes of the conventional cell, and run from Γ up to the wave that doubles the primitive cell. A point with * is interpolated, which is least sure for the lowest branches, and can make a real mode imaginary. On a superlattice under 10 Å across, a low mode with * can be off by half or more, as one was in our test of HfVGe. Here the interpolation may well make the lowest modes too soft. Without the LO–TO splitting, its longitudinal modes may be too low at ζ = 0, and any interpolated point is less sure.", "The remaining notes are on the crystal's structure and ground state.", "The magnetic order is undecided, since the lowest states are too close to rank with confidence.", "The gap depends on the order: in r²SCAN and on the same k-points, another state, with opposed spins and no net moment, has a gap that is 0.11 eV wider.", "Without a U, the gap in r²SCAN of a compound with moments on an open d shell can be several times too narrow.", "The ground state leaves out spin–orbit coupling, which is strong on Ru, and can change or remove the moments, and with them the order and any gap."]}, "run_times": {"this_property": ["r²SCAN single point, 279 runs (spin-polarised): from 75 s (12 atoms, 480 k-points) to 18 min (24 atoms, 480 k-points) on 16 vCPUs (Intel Xeon), summing to 28 h.", "r²SCAN single point, 19 runs (96 atoms, 60 k-points, spin-polarised): 10 to 17 min each on 32 vCPUs (Intel Xeon), summing to 4.0 h.", "phonopy, phonon spectrum and thermal properties from given force constants (12 atoms): 3 s on 4 vCPUs (Intel Xeon).", "phonopy, phonon density of states from given force constants (12 atoms): 2 s on 4 vCPUs (Intel Xeon).", "phonopy, phonon dispersion from given force constants (12 atoms): 1 s on 4 vCPUs (Intel Xeon).", "Together these used 583 vCPU-hours."]}}